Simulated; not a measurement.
{"material": "amorphous SiO₂/largely crystalline HfO₂ with an oxide layer of 75% P and 25% In", "family": "dipole layers between amorphous silica and largely crystalline hafnia", "design": {"dopant": "P", "codopant": "In", "share": 25}, "added_cations_1e14_per_cm2": {"In": 1.81, "P": 5.44}, "method": "Learned potentials made this structure. NEP89 quenched the two films, and PET-MAD relaxed them, and then, with every mass set to 25 u, melted the middle of the stack at 5000 K, held it at 3200 K for 4.5 ps, cooled it to 1400 K in 9 ps and then to 100 K, and relaxed it. r²SCAN at 500 eV (PAW, Γ point, dipole correction) then relaxed it for up to 12 steps, towards 0.12 eV/Å. Atoms tagged 0 stayed where the potentials put them, and those tagged 2 moved as one body. The undoped stacks' and crystalline oxides' values were calculated beforehand in the DFT code, with the same PAW files. A threshold shift is the vacuum step of a blank, which is the same stack with a layer of HfO₂, less this stack's. In trials with P alone, no chain of bonds joined the silica to the hafnia in 3 of 16 cells. The shift of such a cell is that of two separate faces with the oxide between them, and not of a bonded gate stack.", "check_against_measurements": "This method missed its check: for six elements, differences between mean shifts were 0.32 V off, where 0.25 was allowed and predicting no change gives 0.44. That supports a large change's direction, and not its size. The other quantities are unchecked. No measured shift was compared for In. No measured shift was compared for P.", "limits": "There is no silicon channel, gate metal or fixed charge, and the layer was put at the interface by hand. The potentials have no explicit long-range electrostatics. PET-MAD's energies favour large dipoles more than r²SCAN's do, so it probably exaggerates differences between layers. The slab's free faces can set its gap. The melt's height is fixed by an assumed volume for each oxide, which the added thickness mostly repeats.", "note": "This is one small glass. Its step scatters from glass to glass by 0.6 to 1.2 V, depending on the layer, so only the mean of many is a prediction. A state's shares are as the DFT code divides it among the atoms, and another division would give other shares.", "zero_of_the_shifts": "The blank only adds HfO₂ to HfO₂, which should shift nothing, yet its vacuum step lies 0.26 ± 0.05 V from that of the stack with no layer, for an unknown cause. So the zero of these shifts is unsure by about that much, and those from the blank were mostly more negative than the measured ones.", "threshold_shift_of_all_cells_V": {"mean": -0.354, "standard_error": 0.098, "cells": 124, "mean_from_the_stack_with_no_layer": -0.081}, "r2SCAN": {"vacuum_step_hafnia_less_silica_eV": -1.857, "slab_gap_eV": 3.919, "highest_filled_state_shares": {"Si": 0.0, "O": 0.94, "Hf": 0.02, "P": 0.04, "In": 0.0}, "lowest_empty_state_shares": {"Si": 0.0, "O": 0.42, "Hf": 0.52, "P": 0.01, "In": 0.05}, "threshold_shift_V": 0.025, "largest_force_left_eV_per_angstrom": 0.111, "dopants": {"In": {"effective_coordination_number": 4.43, "oxygen_bond_angstrom": 2.067, "share_of_its_oxygens_on_Si": 0.22, "share_of_its_oxygens_on_Hf": 0.44}, "P": {"effective_coordination_number": 3.91, "oxygen_bond_angstrom": 1.535, "share_of_its_oxygens_on_Si": 0.14, "share_of_its_oxygens_on_Hf": 0.59}}, "Si_O_Si_bridges": 45, "oxygens_on_one_Si": 6, "O_O_bonds": 0}, "structure_from_the_learned_potentials": {"cell_angstrom": [10.5, 10.5, 30.0], "elements": "Si O O O O Si O Si O O O O O O O O Si O O O O Si Si O Si Si Si Si O O O O O O O O O Si O O O Si Si O O O Si O Si Si Si Si O O Si O O O O O O O Si Si O O Si Si O Si O O Hf O O O Hf O O Hf O Hf Hf Hf O O O Hf Hf Hf O O O O O O O O O O O Hf O Hf Hf O O O Hf Hf O Hf O Hf O O O O O Hf Hf O O O O O Hf O O O O Hf Hf O Hf O O O O O O O Hf Hf O O O O P O P P O P O O O O In O P O O O O O O O P In", "tags": "11111001100110100000000001110111011111111100100110011011011010110000000121211111112121121212121212212222112111111121222221222111221221112222122211111111111111111111111111", "positions_angstrom": [[1.699, 9.33, 11.239], [5.502, 3.596, 10.834], [8.33, 9.642, 12.652], [2.434, 7.858, 11.071], [4.12, 0.202, 10.252], [8.188, 0.898, 6.758], [1.486, 5.811, 5.109], [3.687, 0.872, 11.641], [1.1, 5.793, 12.182], [5.612, 6.841, 7.105], [10.018, 4.666, 8.368], [8.088, 3.3, 9.985], [4.819, 10.067, 17.142], [2.063, 1.444, 7.729], [8.901, 9.142, 10.138], [3.98, 1.221, 5.78], [5.26, 0.381, 6.351], [0.76, 6.857, 7.424], [5.217, 0.581, 7.951], [10.128, 4.132, 5.862], [8.543, 2.496, 7.084], [6.962, 6.324, 7.904], [1.515, 7.2, 6.018], [6.756, 0.891, 5.946], [4.861, 9.972, 9.06], [2.175, 6.238, 11.074], [9.499, 2.529, 10.436], [8.733, 0.699, 12.917], [9.312, 0.175, 5.783], [3.251, 2.43, 11.383], [7.235, 5.183, 11.733], [3.482, 5.254, 11.238], [3.102, 7.544, 6.232], [0.274, 9.03, 11.905], [4.936, 0.88, 12.674], [2.517, 10.392, 12.194], [6.264, 9.402, 9.677], [0.249, 4.457, 12.559], [1.51, 10.206, 9.864], [10.369, 1.735, 9.267], [6.567, 5.426, 9.214], [5.898, 1.105, 13.928], [1.259, 4.335, 5.822], [4.125, 8.691, 8.366], [1.584, 5.822, 9.639], [7.865, 5.227, 7.038], [2.407, 1.551, 6.098], [8.881, 7.178, 11.856], [8.212, 5.992, 12.716], [0.943, 5.465, 8.245], [9.067, 4.085, 7.117], [7.736, 9.163, 9.046], [7.399, 1.412, 13.524], [0.387, 9.993, 7.648], [9.218, 8.724, 11.654], [9.924, 0.741, 13.953], [1.448, 0.438, 5.403], [9.052, 1.397, 11.496], [5.406, 2.386, 14.827], [7.754, 7.709, 8.337], [10.441, 3.615, 11.182], [8.077, 10.421, 8.103], [6.891, 4.358, 10.402], [4.099, 3.81, 11.628], [0.643, 8.482, 5.465], [5.111, 9.277, 6.026], [0.287, 9.986, 6.025], [4.492, 8.036, 6.91], [2.027, 2.975, 5.365], [0.948, 0.635, 8.649], [1.867, 4.512, 7.325], [1.034, 3.602, 13.636], [8.503, 9.682, 23.353], [6.549, 3.138, 17.543], [4.622, 9.675, 24.839], [8.93, 2.744, 21.044], [9.521, 0.636, 20.494], [2.219, 5.888, 18.697], [6.277, 2.809, 20.81], [7.576, 6.762, 15.914], [8.912, 9.486, 21.355], [4.865, 7.987, 20.784], [0.668, 0.921, 24.45], [2.931, 1.138, 19.983], [7.388, 0.933, 23.07], [8.692, 6.276, 21.295], [2.673, 10.112, 18.434], [5.92, 0.928, 24.463], [9.802, 7.845, 20.557], [3.26, 6.166, 23.359], [3.583, 9.854, 21.205], [1.814, 9.668, 24.877], [9.805, 6.339, 19.127], [4.623, 6.17, 24.84], [5.722, 6.21, 20.933], [1.815, 6.166, 24.877], [9.554, 3.752, 18.746], [7.068, 6.182, 24.891], [1.818, 2.667, 24.876], [0.755, 9.247, 16.378], [4.673, 4.426, 22.875], [0.671, 7.919, 24.454], [4.669, 0.923, 22.878], [0.67, 4.419, 24.453], [0.484, 2.351, 18.112], [8.802, 5.27, 16.311], [4.626, 2.678, 24.832], [3.054, 8.304, 16.706], [9.603, 4.653, 20.603], [9.525, 9.881, 17.204], [2.046, 8.259, 14.39], [5.753, 0.662, 21.024], [0.231, 1.227, 16.53], [10.355, 5.659, 17.321], [9.916, 0.933, 22.866], [3.503, 2.748, 21.192], [9.92, 7.927, 22.87], [4.673, 7.918, 22.881], [9.873, 9.682, 24.824], [5.919, 4.428, 24.465], [8.506, 6.182, 23.359], [4.334, 8.219, 18.803], [7.391, 7.93, 23.073], [7.068, 2.68, 24.885], [7.065, 9.68, 24.882], [6.262, 9.246, 20.931], [5.052, 4.35, 20.833], [9.89, 9.354, 19.105], [2.142, 0.918, 23.062], [9.874, 6.176, 24.832], [3.24, 6.028, 21.041], [8.504, 2.683, 23.354], [3.259, 9.669, 23.36], [2.516, 2.458, 18.433], [7.695, 2.582, 19.185], [1.076, 4.854, 20.638], [9.917, 4.43, 22.869], [2.146, 7.917, 23.069], [7.39, 4.435, 23.074], [2.142, 4.418, 23.064], [4.809, 1.024, 19.408], [9.876, 2.678, 24.826], [5.921, 7.926, 24.468], [3.258, 2.67, 23.355], [6.188, 5.668, 17.033], [6.119, 8.218, 16.173], [7.432, 6.584, 13.984], [4.215, 3.866, 13.283], [6.193, 4.556, 18.037], [4.742, 4.498, 18.689], [1.94, 6.051, 20.189], [6.115, 9.71, 16.285], [8.881, 8.047, 16.678], [3.669, 9.176, 17.829], [1.284, 7.404, 20.511], [1.122, 6.794, 16.273], [5.784, 10.293, 14.889], [0.979, 4.015, 16.957], [2.989, 4.251, 17.51], [7.105, 4.712, 19.282], [1.666, 8.161, 15.793], [0.842, 1.317, 19.97], [2.982, 2.052, 14.725], [3.95, 4.211, 15.708], [9.195, 1.266, 18.464], [7.375, 10.338, 16.845], [7.527, 0.789, 20.072], [9.353, 4.966, 13.206], [4.041, 3.134, 14.644], [0.875, 1.908, 14.678]]}, "structure_after_r2SCAN": {"cell_angstrom": [10.5, 10.5, 30.0], "elements": "Si O O O O Si O Si O O O O O O O O Si O O O O Si Si O Si Si Si Si O O O O O O O O O Si O O O Si Si O O O Si O Si Si Si Si O O Si O O O O O O O Si Si O O Si Si O Si O O Hf O O O Hf O O Hf O Hf Hf Hf O O O Hf Hf Hf O O O O O O O O O O O Hf O Hf Hf O O O Hf Hf O Hf O Hf O O O O O Hf Hf O O O O O Hf O O O O Hf Hf O Hf O O O O O O O Hf Hf O O O O P O P P O P O O O O In O P O O O O O O O P In", "tags": "11111001100110100000000001110111011111111100100110011011011010110000000121211111112121121212121212212222112111111121222221222111221221112222122211111111111111111111111111", "positions_angstrom": [[1.762, 9.367, 11.233], [5.572, 3.626, 10.87], [8.435, 9.673, 12.69], [2.49, 7.891, 11.055], [4.162, 0.225, 10.266], [8.188, 0.898, 6.758], [1.486, 5.811, 5.109], [3.761, 0.904, 11.659], [1.184, 5.816, 12.186], [5.612, 6.841, 7.105], [10.018, 4.666, 8.368], [8.146, 3.328, 10.048], [5.092, 10.154, 17.205], [2.063, 1.444, 7.729], [8.894, 9.154, 10.155], [3.98, 1.221, 5.78], [5.26, 0.381, 6.351], [0.76, 6.857, 7.424], [5.217, 0.581, 7.951], [10.128, 4.132, 5.862], [8.543, 2.496, 7.084], [6.962, 6.324, 7.904], [1.515, 7.2, 6.018], [6.756, 0.891, 5.946], [4.861, 9.972, 9.06], [2.225, 6.268, 11.049], [9.57, 2.555, 10.438], [8.853, 0.732, 12.933], [9.312, 0.175, 5.783], [3.329, 2.465, 11.417], [7.281, 5.255, 11.755], [3.537, 5.282, 11.191], [3.102, 7.544, 6.232], [0.334, 9.073, 11.891], [5.015, 0.905, 12.693], [2.571, 10.437, 12.196], [6.264, 9.395, 9.672], [0.345, 4.461, 12.52], [1.553, 10.23, 9.856], [10.378, 1.747, 9.24], [6.607, 5.434, 9.23], [6.017, 1.183, 13.908], [1.259, 4.335, 5.822], [4.125, 8.691, 8.366], [1.593, 5.842, 9.634], [7.865, 5.227, 7.038], [2.407, 1.551, 6.098], [8.984, 7.199, 11.874], [8.316, 6.008, 12.726], [0.943, 5.465, 8.245], [9.067, 4.085, 7.117], [7.738, 9.163, 9.049], [7.51, 1.475, 13.474], [0.387, 9.993, 7.648], [9.279, 8.75, 11.659], [10.018, 0.786, 14.006], [1.448, 0.438, 5.403], [9.204, 1.411, 11.514], [5.566, 2.504, 14.767], [7.754, 7.709, 8.337], [10.555, 3.641, 11.127], [8.077, 10.421, 8.103], [6.95, 4.398, 10.437], [4.161, 3.859, 11.633], [0.643, 8.482, 5.465], [5.111, 9.277, 6.026], [0.287, 9.986, 6.025], [4.492, 8.036, 6.91], [2.027, 2.975, 5.365], [0.948, 0.635, 8.649], [1.867, 4.512, 7.325], [1.135, 3.59, 13.581], [8.81, 9.74, 23.421], [6.854, 3.245, 17.589], [4.929, 9.734, 24.907], [9.224, 2.808, 21.094], [9.802, 0.695, 20.548], [2.541, 5.972, 18.767], [6.579, 2.882, 20.884], [7.826, 6.843, 15.959], [9.22, 9.549, 21.426], [5.159, 8.076, 20.85], [0.976, 0.979, 24.518], [3.209, 1.211, 20.035], [7.695, 0.992, 23.138], [9.01, 6.34, 21.363], [2.964, 10.186, 18.51], [6.227, 0.986, 24.532], [10.085, 7.914, 20.593], [3.567, 6.224, 23.427], [3.87, 9.911, 21.274], [2.12, 9.726, 24.946], [10.087, 6.412, 19.17], [4.93, 6.228, 24.909], [5.995, 6.285, 20.994], [2.122, 6.224, 24.946], [9.854, 3.82, 18.795], [7.375, 6.24, 24.96], [2.125, 2.725, 24.945], [1.028, 9.334, 16.518], [4.98, 4.484, 22.944], [0.978, 7.977, 24.523], [4.976, 0.982, 22.946], [0.977, 4.477, 24.522], [0.766, 2.416, 18.137], [9.09, 5.38, 16.347], [4.933, 2.736, 24.901], [3.334, 8.394, 16.763], [9.896, 4.718, 20.651], [9.761, 9.968, 17.242], [2.264, 8.426, 14.469], [6.05, 0.747, 21.09], [0.464, 1.314, 16.546], [10.642, 5.733, 17.362], [10.222, 0.991, 22.934], [3.802, 2.803, 21.262], [10.227, 7.985, 22.939], [4.98, 7.976, 22.949], [10.18, 9.74, 24.892], [6.226, 4.486, 24.534], [8.813, 6.24, 23.427], [4.639, 8.301, 18.858], [7.698, 7.988, 23.141], [7.376, 2.738, 24.954], [7.372, 9.738, 24.951], [6.556, 9.321, 21.018], [5.35, 4.417, 20.905], [10.128, 9.424, 19.146], [2.449, 0.977, 23.13], [10.181, 6.235, 24.9], [3.517, 6.094, 21.125], [8.811, 2.741, 23.423], [3.566, 9.728, 23.428], [2.802, 2.534, 18.495], [7.99, 2.643, 19.233], [1.368, 4.926, 20.685], [10.224, 4.488, 22.938], [2.453, 7.975, 23.137], [7.697, 4.493, 23.143], [2.449, 4.476, 23.132], [5.1, 1.108, 19.48], [10.183, 2.736, 24.894], [6.228, 7.984, 24.536], [3.565, 2.728, 23.424], [6.482, 5.783, 17.147], [6.373, 8.323, 16.156], [7.625, 6.601, 14.046], [4.28, 3.976, 13.285], [6.494, 4.643, 18.119], [5.042, 4.555, 18.756], [2.236, 6.126, 20.249], [6.35, 9.812, 16.292], [9.109, 8.161, 16.695], [3.956, 9.252, 17.891], [1.566, 7.469, 20.578], [1.404, 6.891, 16.329], [5.946, 10.41, 14.925], [1.27, 4.096, 17.023], [3.287, 4.324, 17.569], [7.412, 4.785, 19.359], [1.932, 8.274, 15.878], [1.12, 1.366, 19.994], [3.137, 2.159, 14.769], [4.153, 4.31, 15.721], [9.468, 1.346, 18.508], [7.612, 10.456, 16.831], [7.815, 0.854, 20.121], [9.434, 4.933, 13.156], [4.19, 3.24, 14.648], [1.044, 1.913, 14.652]]}, "run_times": ["melt and quench of 2 cells with the learned potential PET-MAD, 64 runs (170 atoms): 2,141 to 4,055 s each on 4 vCPUs (AMD EPYC, Intel Xeon).", "r²SCAN relaxation, 128 runs (170 atoms): 120 to 1,456 s each on 16 vCPUs (AMD EPYC, Intel Xeon).", "HSE06 single point, 4 runs (170 atoms): 403 to 1,291 s each on 16 vCPUs (AMD EPYC, Intel Xeon)."]}